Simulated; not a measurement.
{"formula": "Ca2CuZn2P3", "space_group": "P6_3/mmc", "property": "point defect", "of": {"defect": "C on P's site", "site": ["P", "4f", "1/3", "2/3", 0.0749]}, "method": {"name": "DD-RSH-CAM supercell at one k-point, with the atoms held where r²SCAN left them after a search in PBEsol, and corrected for its size", "program": "VASP 6.6.1, with our DFT code for the band gap and the permittivities, and pydefect 0.10.1 for the correction", "known_error": "Four deep acceptors' levels were 0.4 to 1.2 eV deeper than measured."}, "notes": ["Charges from +1 to −1 were calculated, in a supercell of 112 atoms whose images lie 10.6 Å apart. There, at one mean-value k-point, away from Γ, VASP relaxed nine defect structures with PBEsol, and then, with r²SCAN, the best at each charge that the defect held. A relaxation stops, often at its first step in the second functional, once it is predicted to gain under 4 meV more in the first or 8 meV in the second, and that gain is counted. One that runs out of steps may have up to 50 meV left. The size correction (after Kumagai and Oba) uses a static permittivity of 16 to 20 by axis. Of two sites it is on the one that is lowest at a charge of −1, by 1.13 eV in PBEsol. Its other charges were started only there, and on another site its levels may differ.", "Only the nearest neighbours are listed, so longer bonds may be left out.", "A shallow level's depth isn't the hybrid's own, since the model takes its mass and permittivity from the study in r²SCAN."], "caution": "Some of these results are doubtful; see the notes after them.", "structure": {"cell": {"a": 4.015, "c": 21.465}, "sites": [["Ca", "4e", 0, 0, 0.1586], ["Cu", "2c", "1/3", "2/3", 0.25], ["Zn", "4f", "1/3", "2/3", 0.5424], ["P", "2d", "1/3", "2/3", 0.75], ["P", "4f", "1/3", "2/3", 0.0749]], "relaxed_in": "r²SCAN", "starting_structure": "a measured one from the Crystallography Open Database"}, "values": {"host_band_gap_eV": 0.94, "stable_charges": [0, -1], "transition_levels": [{"charges": "0/-1", "above_valence_band_eV": 0.02, "below_conduction_band_eV": 0.92, "kind": "shallow acceptor"}]}, "ground_state": {"method": "r²SCAN", "program": "our DFT code", "energy_above_hull_meV_per_atom": 0, "magnetic_order": "none"}, "notes_on_the_results": {"notes": ["VASP then ran DD-RSH-CAM on two of the defect's structures and on the perfect cell, with the atoms held. Those are the states that were stable in r²SCAN or might become so, and the hybrid hasn't tested any other charge. The valence-band top is the perfect cell's highest level, moved by r²SCAN's step from its k-point to the true top, and the gap of 0.9 eV is DD-RSH-CAM's by our DFT code. DD-RSH-CAM's share of exact exchange falls from 100% at short range to 10% at long range, which is the inverse of the crystal's electronic permittivity, and is half way between at 0.4 Å. In our tests DD-RSH-CAM gives Cu₂O its measured gap, but makes those of CuCl, CuBr and CuI 0.5 to 0.8 eV too wide.", "As the Fermi level rises through the gap, the defect's charge goes from 0 to −1. (0/−1) is shallow: no deeper state of its hole was found, and a hydrogen-like model with a calculated band mass of 0.37 free-electron masses binds it by roughly 0.016 eV. No positive state was found to be stable in the gap.", "Counting from the valence-band top, the study from r²SCAN's energies, in HSE06's gap of 0.9 eV, has (0/−1) shallow, about 0.016 eV from the valence-band top by a hydrogen-like model.", "At a charge of −1, it has 4 Zn at 2.09 to 2.32 Å and 3 Ca at 2.77 Å, where P had 4 Zn at 2.42 to 2.52 Å and 3 Ca at 2.93 Å.", "In DD-RSH-CAM some of the charge is in a band at a charge of 0, so that state is left out.", "These further numbers aren't settled. A state at a charge of 0 isn't counted, since some of the charge is in a band. If it is counted, then by DD-RSH-CAM's own states, at 0 and −1, (0/−1) lies 0.14 eV inside the valence band. The energy of so spread a hole depends on the cell. At its one k-point, the perfect crystal's highest filled level lies 0.44 eV below the valence-band top, and the hole gains up to 0.14 eV by exchange with itself.", "The remaining notes are on the crystal's structure and ground state.", "In r²SCAN, a gap as narrow as this crystal's is often half the real one, or less."]}, "run_times": {"this_property": ["Our DFT code, r²SCAN DFPT permittivity and Born charges with their ground state (16 atoms, 162 k-points, further k-points of its own for the field's response): 88 s on 16 vCPUs (AMD EPYC).", "Our DFT code, RPA@r²SCAN dielectric matrix at one q-point with its ground state (16 atoms, 4 k-points, 1,250 empty bands, 150 eV screening cutoff): 32 s on 16 vCPUs (AMD EPYC).", "Our DFT code, DD-RSH-CAM single point (16 atoms, 98 k-points): 2.0 min on 16 vCPUs (AMD EPYC).", "Our DFT code, DD-RSH-CAM's screened stand-in single point with band energies (16 atoms, 98 k-points, bands at 1 k-point): 2.9 min on 16 vCPUs (AMD EPYC).", "Our DFT code, r²SCAN single point (16 atoms, 72 k-points): 12 s on 4 vCPUs (AMD EPYC).", "Our DFT code, HSE06 single point with band energies (16 atoms, 98 k-points, bands at 1 k-point): 2.2 min on 16 vCPUs (AMD EPYC).", "Our DFT code, r²SCAN single point with band energies (16 atoms, 98 k-points, bands at 4 k-points): 12 s on 4 vCPUs (AMD EPYC).", "Our DFT code, r²SCAN DFPT Γ-point phonons, permittivity and Born charges with their ground state (16 atoms, 162 k-points, further k-points of its own for the field's response): 1.8 min on 16 vCPUs (AMD EPYC).", "pydefect, finite-size charge corrections, 9 runs: 2 to 4 s each on 4 vCPUs, summing to 24 s.", "Its runs, timed or not, include those on the perfect crystal, and the semilocal search for the defect's structures."]}}